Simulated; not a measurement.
{"material": "amorphous SiO₂/largely crystalline HfO₂ with an oxide layer of 75% Ti and 25% Y", "family": "dipole layers between amorphous silica and largely crystalline hafnia", "design": {"dopant": "Ti", "codopant": "Y", "share": 25}, "added_cations_1e14_per_cm2": {"Ti": 5.44, "Y": 1.81}, "method": "Learned potentials made this structure. NEP89 quenched the two films, and PET-MAD relaxed them, and then, with every mass set to 25 u, melted the middle of the stack at 5000 K, held it at 3200 K for 4.5 ps, cooled it to 1400 K in 9 ps and then to 100 K, and relaxed it. r²SCAN at 500 eV (PAW, Γ point, dipole correction) then relaxed it for up to 12 steps, towards 0.12 eV/Å. Atoms tagged 0 stayed where the potentials put them, and those tagged 2 moved as one body. The undoped stacks' and crystalline oxides' values were calculated beforehand in the DFT code, with the same PAW files. A threshold shift is the vacuum step of a blank, which is the same stack with a layer of HfO₂, less this stack's.", "check_against_measurements": "This method missed its check: for six elements, differences between mean shifts were 0.32 V off, where 0.25 was allowed and predicting no change gives 0.44. That supports a large change's direction, and not its size. The other quantities are unchecked. Measured with Ti alone, in other stacks: about +0.25 V for 1 nm of its oxide (Maeng et al., Applied Physics Letters 96, 082905, 2010). Measured with Y alone, in other stacks: −0.14 V for 0.1 nm of its oxide, and −0.22 V for 0.7 nm (Zheng et al., IEEE Transactions on Electron Devices, 2022).", "limits": "There is no silicon channel, gate metal or fixed charge, and the layer was put at the interface by hand. The potentials have no explicit long-range electrostatics. PET-MAD's energies favour large dipoles more than r²SCAN's do, so it probably exaggerates differences between layers. The slab's free faces can set its gap. The melt's height is fixed by an assumed volume for each oxide, which the added thickness mostly repeats.", "note": "This is one small glass. Its step scatters from glass to glass by 0.6 to 1.2 V, depending on the layer, so only the mean of many is a prediction. A state's shares are as the DFT code divides it among the atoms, and another division would give other shares.", "zero_of_the_shifts": "The blank only adds HfO₂ to HfO₂, which should shift nothing, yet its vacuum step lies 0.26 ± 0.05 V from that of the stack with no layer, for an unknown cause. So the zero of these shifts is unsure by about that much, and those from the blank were mostly more negative than the measured ones. This layer's mean shift is negative from the blank and positive from the stack with no layer, so the calculation doesn't show which way it moves a threshold.", "threshold_shift_of_all_cells_V": {"mean": -0.105, "standard_error": 0.063, "cells": 127, "mean_from_the_stack_with_no_layer": 0.158}, "r2SCAN": {"vacuum_step_hafnia_less_silica_eV": -1.472, "slab_gap_eV": 3.503, "highest_filled_state_shares": {"O": 0.95, "Si": 0.0, "Hf": 0.05, "Ti": 0.0, "Y": 0.0}, "lowest_empty_state_shares": {"O": 0.21, "Si": 0.0, "Hf": 0.05, "Ti": 0.72, "Y": 0.01}, "threshold_shift_V": -0.098, "largest_force_left_eV_per_angstrom": 0.746, "dopants": {"Ti": {"effective_coordination_number": 4.3, "oxygen_bond_angstrom": 1.876, "share_of_its_oxygens_on_Si": 0.27, "share_of_its_oxygens_on_Hf": 0.73}, "Y": {"effective_coordination_number": 5.56, "oxygen_bond_angstrom": 2.274, "share_of_its_oxygens_on_Si": 0.42, "share_of_its_oxygens_on_Hf": 0.5}}, "Si_O_Si_bridges": 43, "oxygens_on_one_Si": 10, "O_O_bonds": 0}, "structure_from_the_learned_potentials": {"cell_angstrom": [10.5, 10.5, 29.0], "elements": "O Si Si O O Si Si O O Si O O O O O O Si Si O O O O O Si O O O O O Si O O Si Si Si O O O O O Si O Si O O Si O Si O O O O O O Si Si Si O Si O Si O O O O O Si Si Si O O O O O O O Hf O O Hf Hf O Hf O Hf O O Hf O O O Hf O O Hf O Hf O O Hf O O O O Hf O O O Hf Hf O O O Hf O Hf O Hf O O O Hf O Hf O Hf O O O Hf O O Hf O O Hf O Hf O O O Hf O O O O O Ti Ti O O O Y O Ti O O O O O Y Ti O Ti O O Ti", "tags": "01110110100100100000110011110000010110001101001101000110001101001101100012212112121121211212222111121122221221122221211121122112121112212211212211111111111111111111111", "positions_angstrom": [[3.617, 1.126, 7.37], [1.469, 1.724, 10.767], [8.455, 0.493, 12.126], [8.337, 0.688, 10.474], [2.63, 7.328, 5.543], [7.645, 5.216, 12.307], [1.864, 0.738, 13.861], [6.095, 4.151, 5.78], [9.946, 7.761, 14.6], [1.507, 3.139, 6.166], [9.418, 0.23, 5.997], [1.745, 8.159, 9.932], [2.141, 4.634, 5.927], [0.182, 6.115, 5.989], [5.927, 3.001, 10.21], [10.441, 2.784, 5.834], [6.279, 2.517, 5.971], [1.749, 6.162, 6.319], [7.219, 9.412, 6.849], [8.988, 1.961, 7.92], [3.397, 0.777, 14.371], [1.189, 3.314, 10.944], [2.459, 2.173, 5.269], [8.832, 9.543, 6.95], [9.173, 1.799, 12.694], [4.916, 7.267, 11.308], [9.718, 7.343, 10.769], [3.691, 5.897, 13.63], [9.32, 8.074, 6.554], [2.61, 7.685, 8.639], [4.846, 8.746, 6.31], [6.202, 2.205, 7.57], [6.778, 5.261, 6.771], [10.477, 8.857, 13.483], [9.443, 6.507, 6.925], [0.275, 1.124, 9.875], [4.779, 2.194, 12.436], [1.699, 2.822, 7.761], [9.465, 6.393, 8.557], [7.808, 2.2, 5.519], [2.117, 4.479, 11.618], [7.024, 6.6, 9.961], [3.26, 8.761, 6.087], [1.506, 5.873, 11.1], [5.09, 1.649, 5.254], [9.194, 1.832, 6.295], [2.819, 1.599, 9.859], [0.837, 7.353, 11.023], [9.324, 9.931, 8.448], [8.591, 5.044, 10.98], [3.969, 6.852, 8.953], [2.619, 8.9, 7.564], [6.53, 4.688, 8.271], [0.962, 8.07, 12.455], [5.1, 3.471, 11.539], [3.077, 2.262, 8.397], [6.088, 8.315, 7.216], [6.265, 6.781, 6.726], [8.654, 6.371, 9.988], [1.661, 1.096, 12.268], [3.602, 1.123, 5.739], [6.131, 4.571, 12.213], [8.343, 5.433, 6.426], [1.749, 6.509, 7.927], [6.907, 0.251, 12.656], [1.028, 9.876, 14.229], [5.746, 3.326, 8.648], [9.323, 0.874, 9.191], [5.442, 7.182, 9.8], [5.972, 8.356, 8.849], [3.092, 10.142, 5.236], [4.138, 3.494, 8.497], [6.283, 5.659, 14.968], [0.256, 7.996, 21.74], [0.305, 9.748, 23.695], [8.73, 5.925, 16.284], [1.671, 9.746, 22.22], [4.396, 0.927, 18.844], [9.226, 10.428, 16.556], [6.92, 2.739, 22.238], [0.231, 8.192, 19.588], [5.508, 0.994, 21.75], [5.169, 4.801, 16.459], [1.376, 2.798, 20.05], [9.511, 4.49, 23.33], [1.083, 8.011, 17.76], [8.363, 9.743, 23.76], [6.867, 4.452, 19.298], [0.462, 5.222, 17.766], [8.031, 4.489, 21.952], [6.865, 6.316, 20.118], [6.92, 6.24, 22.238], [3.106, 9.744, 23.754], [8.365, 6.243, 23.76], [1.67, 2.745, 22.217], [5.82, 0.245, 15.566], [5.705, 7.863, 19.591], [0.39, 4.899, 15.316], [8.56, 4.836, 13.583], [6.923, 9.741, 22.234], [1.547, 9.741, 20.062], [7.077, 0.874, 18.072], [5.55, 2.739, 23.711], [5.504, 4.489, 21.752], [1.669, 6.246, 22.22], [2.786, 7.996, 21.936], [3.274, 4.341, 15.924], [8.034, 7.991, 21.947], [9.51, 7.992, 23.33], [0.381, 4.537, 19.635], [1.117, 6.337, 20.104], [5.505, 7.985, 21.751], [8.364, 2.739, 23.764], [9.512, 0.993, 23.329], [5.55, 6.238, 23.711], [0.12, 6.806, 16.329], [0.254, 4.494, 21.739], [0.673, 0.96, 19.434], [8.944, 4.455, 19.153], [1.461, 0.734, 17.51], [0.307, 2.745, 23.696], [6.957, 1.931, 16.271], [3.764, 9.388, 16.696], [4.253, 4.493, 23.332], [5.549, 9.742, 23.701], [9.337, 4.124, 17.025], [7.283, 3.828, 17.27], [2.788, 0.994, 21.934], [6.652, 9.693, 20.073], [4.253, 7.992, 23.332], [9.083, 2.566, 15.711], [3.841, 7.659, 19.188], [8.187, 9.571, 18.085], [2.784, 4.498, 21.936], [0.306, 6.243, 23.697], [5.573, 8.673, 15.819], [0.259, 0.999, 21.738], [4.254, 0.992, 23.331], [9.608, 10.171, 19.414], [6.635, 2.658, 20.102], [8.036, 0.992, 21.944], [3.062, 7.736, 17.378], [3.107, 2.744, 23.747], [3.107, 6.246, 23.752], [6.405, 8.541, 17.809], [7.228, 6.745, 12.803], [9.138, 7.822, 18.444], [5.174, 6.775, 13.07], [5.906, 0.958, 19.626], [9.321, 9.672, 12.669], [4.634, 6.875, 16.489], [6.644, 2.328, 14.326], [3.611, 1.06, 16.676], [7.443, 8.171, 15.361], [5.63, 1.078, 13.645], [3.693, 4.266, 11.256], [5.022, 8.299, 13.938], [5.14, 2.68, 16.587], [10.138, 2.338, 17.991], [5.241, 5.056, 18.398], [10.161, 3.339, 13.716], [7.848, 6.56, 14.727], [1.728, 4.243, 13.185], [10.447, 1.245, 16.446], [2.039, 6.869, 15.698], [1.017, 1.78, 14.877], [2.326, 5.254, 14.75]]}, "structure_after_r2SCAN": {"cell_angstrom": [10.5, 10.5, 29.0], "elements": "O Si Si O O Si Si O O Si O O O O O O Si Si O O O O O Si O O O O O Si O O Si Si Si O O O O O Si O Si O O Si O Si O O O O O O Si Si Si O Si O Si O O O O O Si Si Si O O O O O O O Hf O O Hf Hf O Hf O Hf O O Hf O O O Hf O O Hf O Hf O O Hf O O O O Hf O O O Hf Hf O O O Hf O Hf O Hf O O O Hf O Hf O Hf O O O Hf O O Hf O O Hf O Hf O O O Hf O O O O O Ti Ti O O O Y O Ti O O O O O Y Ti O Ti O O Ti", "tags": "01110110100100100000110011110000010110001101001101000110001101001101100012212112121121211212222111121122221221122221211121122112121112212211212211111111111111111111111", "positions_angstrom": [[3.617, 1.126, 7.37], [1.468, 1.787, 10.745], [8.526, 0.638, 12.019], [8.317, 0.787, 10.391], [2.63, 7.328, 5.543], [7.662, 5.405, 12.312], [1.851, 0.888, 13.791], [6.095, 4.151, 5.78], [9.88, 8.001, 14.448], [1.507, 3.139, 6.166], [9.418, 0.23, 5.997], [1.741, 8.241, 9.891], [2.141, 4.634, 5.927], [0.182, 6.115, 5.989], [5.938, 3.086, 10.226], [10.441, 2.784, 5.834], [6.279, 2.517, 5.971], [1.749, 6.162, 6.319], [7.219, 9.412, 6.849], [8.988, 1.961, 7.92], [3.343, 1.001, 14.337], [1.222, 3.377, 11.029], [2.459, 2.173, 5.269], [8.832, 9.543, 6.95], [9.265, 1.946, 12.538], [4.914, 7.284, 11.324], [9.707, 7.439, 10.73], [3.95, 5.994, 14.068], [9.32, 8.074, 6.554], [2.61, 7.685, 8.639], [4.846, 8.746, 6.31], [6.202, 2.205, 7.57], [6.778, 5.261, 6.771], [10.534, 9.028, 13.346], [9.443, 6.507, 6.925], [0.286, 1.185, 9.842], [4.781, 2.412, 12.461], [1.699, 2.822, 7.761], [9.465, 6.393, 8.557], [7.808, 2.2, 5.519], [2.144, 4.618, 11.581], [7.024, 6.591, 9.956], [3.26, 8.761, 6.087], [1.473, 5.946, 10.966], [5.09, 1.649, 5.254], [9.194, 1.832, 6.295], [2.829, 1.644, 9.867], [0.825, 7.434, 10.96], [9.324, 9.931, 8.448], [8.654, 5.124, 11.026], [3.969, 6.852, 8.953], [2.619, 8.9, 7.564], [6.53, 4.688, 8.271], [1.002, 8.131, 12.403], [5.129, 3.655, 11.528], [3.077, 2.262, 8.397], [6.088, 8.315, 7.216], [6.265, 6.781, 6.726], [8.659, 6.415, 9.983], [1.675, 1.1, 12.191], [3.602, 1.123, 5.739], [6.155, 4.762, 12.192], [8.343, 5.433, 6.426], [1.749, 6.509, 7.927], [7.005, 0.383, 12.582], [1.044, 10.012, 14.166], [5.746, 3.326, 8.648], [9.345, 0.895, 9.154], [5.44, 7.194, 9.814], [5.972, 8.356, 8.849], [3.092, 10.142, 5.236], [4.138, 3.494, 8.497], [6.31, 6.135, 14.808], [0.288, 8.739, 21.527], [0.336, 10.49, 23.481], [8.736, 6.452, 16.214], [1.702, 10.489, 22.006], [4.484, 1.649, 18.616], [9.284, 10.858, 16.421], [6.951, 3.482, 22.025], [0.316, 8.946, 19.404], [5.54, 1.737, 21.536], [4.908, 5.301, 16.062], [1.4, 3.517, 19.842], [9.543, 5.233, 23.117], [1.119, 8.833, 17.561], [8.395, 10.486, 23.547], [6.917, 5.114, 18.943], [0.488, 5.908, 17.55], [8.062, 5.232, 21.738], [6.82, 6.987, 19.85], [6.951, 6.983, 22.025], [3.138, 10.487, 23.541], [8.397, 6.986, 23.547], [1.702, 3.488, 22.004], [5.878, 0.694, 15.424], [5.682, 8.546, 19.414], [0.322, 5.039, 15.198], [8.533, 5.042, 13.617], [6.954, 10.484, 22.02], [1.608, 10.476, 19.868], [7.133, 1.486, 17.854], [5.581, 3.482, 23.497], [5.535, 5.232, 21.538], [1.701, 6.989, 22.006], [2.817, 8.739, 21.722], [2.936, 4.668, 16.154], [8.065, 8.734, 21.733], [9.541, 8.735, 23.116], [0.416, 5.262, 19.431], [1.163, 7.07, 19.884], [5.537, 8.728, 21.538], [8.396, 3.482, 23.55], [9.543, 1.736, 23.116], [5.582, 6.981, 23.497], [-0.008, 7.527, 16.405], [0.285, 5.238, 21.525], [0.691, 1.69, 19.247], [9.009, 5.101, 18.946], [1.515, 1.346, 17.352], [0.338, 3.488, 23.482], [7.033, 2.497, 16.033], [3.839, 9.901, 16.61], [4.284, 5.236, 23.119], [5.58, 10.485, 23.488], [9.426, 4.607, 16.788], [7.41, 4.253, 17.057], [2.819, 1.736, 21.72], [6.703, 10.391, 19.856], [4.284, 8.735, 23.119], [9.129, 2.939, 15.537], [3.851, 8.166, 19.01], [8.195, 10.193, 17.979], [2.815, 5.241, 21.723], [0.337, 6.986, 23.483], [5.588, 9.12, 15.671], [0.29, 1.742, 21.525], [4.285, 1.735, 23.117], [9.638, 10.79, 19.279], [6.695, 3.383, 19.874], [8.068, 1.735, 21.73], [3.045, 8.261, 17.214], [3.138, 3.488, 23.533], [3.138, 6.989, 23.538], [6.472, 9.101, 17.636], [7.322, 6.986, 12.678], [9.243, 8.428, 18.192], [5.258, 6.996, 13.148], [5.981, 1.68, 19.414], [9.427, 9.826, 12.479], [4.597, 7.41, 16.316], [6.895, 2.591, 14.042], [3.652, 1.602, 16.462], [7.459, 8.619, 15.163], [5.811, 1.329, 13.542], [3.72, 4.444, 11.232], [5.062, 8.625, 13.789], [5.174, 3.24, 16.067], [10.152, 2.874, 17.824], [5.271, 5.47, 17.989], [10.18, 3.582, 13.483], [7.957, 7.032, 14.587], [1.788, 4.593, 13.164], [10.47, 1.703, 16.278], [1.884, 7.279, 15.657], [0.964, 2.008, 14.659], [2.155, 5.575, 14.84]]}, "run_times": ["melt and quench of 2 cells with the learned potential PET-MAD, 64 runs (167 atoms): 3,027 to 7,310 s each on 4 vCPUs (AMD EPYC, Intel Xeon).", "r²SCAN relaxation, 128 runs (167 atoms): 113 to 884 s each on 16 vCPUs (AMD EPYC, Intel Xeon).", "HSE06 single point, 4 runs (167 atoms): 478 to 940 s each on 16 vCPUs (AMD EPYC, Intel Xeon)."]}